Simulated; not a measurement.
{"formula": "Ca5Al2Sb6", "space_group": "Pbam", "property": "large polarons", "method": {"name": "r²SCAN+rVV10, by Fröhlich's model and Feynman's solution of it, from the band masses, the Born charges and the vibrations at Γ, with the response to a field in r²SCAN", "program": "dft", "known_error": "In our tests on six simple semiconductors and halides, the electrons' coupling lay within 20% of the value that follows from measurements in five (listed by Devreese, arXiv:cond-mat/0004497) and was half of it in CuCl (whose measured phonon we took from memory), and holes, edges of d or f bands and compounds of Pb, Bi or Po weren't tested."}, "notes": ["Spin–orbit coupling is left out. Where an edge is made of the levels of Sb, other than s levels, it can change that carrier's mass severalfold, and the other values change with the mass.", "Masses are in electron masses, at the polar phonons' energy from each band edge, and α is the Fröhlich coupling. The model leaves out short-range forces, which can trap a carrier whatever its α.", "Here k is in the reciprocal vectors of the cell that is given."], "caution": "Some of these results are doubtful; see the notes after them.", "values": {"electron_frohlich_coupling": 0.432, "electron_polaron_binding_meV": 11, "electron_polaron_mass_m_e": 0.39, "hole_frohlich_coupling": 0.547, "hole_polaron_binding_meV": 13, "hole_polaron_mass_m_e": 0.47, "mean_longitudinal_polar_phonon_meV": 25}, "structure": {"cell": {"a": 12.033, "b": 14.018, "c": 4.456}, "sites": [["Ca", "2a", 0, 0, 0], ["Ca", "4g", 0.0922, 0.2477, 0], ["Ca", "4g", 0.1742, 0.513, 0], ["Al", "4h", 0.169, 0.7117, 0.5], ["Sb", "4g", 0.1612, 0.8212, 0], ["Sb", "4h", 0.0241, 0.4002, 0.5], ["Sb", "4h", 0.1562, 0.0939, 0.5]], "relaxed_in": "r²SCAN+rVV10", "starting_structure": "a calculated one from the Materials Project"}, "ground_state": {"method": "r²SCAN+rVV10", "program": "dft", "energy_above_hull_meV_per_atom": 0, "magnetic_order": "none"}, "notes_on_the_results": {"notes": ["ε∞ is 11.85 and ε₀ is 17.8, and 1/ε∞ − 1/ε₀, as a mean over directions, is 0.0282. The longitudinal polar modes that screen most lie between 16 and 35 meV.", "Electrons, at a point near k = (0, 0.46, 0): the conductivity mass is 0.36, and α uses ⟨√m⟩² = 0.41, over 2 bands. Summed over the polar modes, α is 0.43, and with a mean phonon of 25 meV the length √(ħ/2mω) is 19.5 Å. The polaron is bound by 10.7 meV, and its mass is 0.39. With the band's anisotropy, the coupling adds to the polaron's mass, to first order, as α = 0.51 would in a round band. By direction and band, the masses run from about 0.19 to 1.9 or more, so one mass stands for them only roughly. At 0.26 Å⁻¹ from this edge the band is still within 0.05 eV of it, so these carriers' values are rough.", "Holes, at the zone-boundary point k = (0, 0.5, 0): the conductivity mass is 0.41, and α uses ⟨√m⟩² = 0.64, over 2 bands. Summed over the polar modes, α is 0.55, and with a mean phonon of 24 meV the length √(ħ/2mω) is 15.6 Å. The polaron is bound by 13.5 meV, and its mass is 0.47. With the band's anisotropy, the coupling adds to the polaron's mass, to first order, as α = 0.82 would in a round band. By direction and band, the masses run from about 0.18 to 5.8 or more, so one mass stands for them only roughly.", "Each band within 0.12 eV of an edge is calculated out to 0.4 Å⁻¹ from it, and interpolated smoothly between the calculated directions. The conductivity mass is from the carriers' mean squared speed in those bands, by Boltzmann's weights. Their kT is set to two fifths of the phonons' energy, so that a parabolic band's current would be carried at that energy.", "For the coupling and the range of masses, a band is taken as a parabola in each direction, which understates α and the polaron's mass where it flattens further out. Where it doesn't reach the phonons' energy, the parabola is fitted where it comes nearest to that, and is rough. In the coupling, a split-off band counts by its Boltzmann factor at 300 K, or is left out if it's over 0.04 eV away and flat in some direction. A polaron's mass is the conductivity mass times the factor that Feynman's whole solution gives for the ellipsoid that best fits its band.", "With so narrow a calculated gap, ε∞ and a light band's mass can be far off, and the polarons' values with them.", "The remaining notes are on the crystal's structure and ground state.", "The ground state's band edges weren't searched for again with spin–orbit coupling, so its gap with that may be too wide.", "In r²SCAN+rVV10, a gap as narrow as this crystal's is often half the real one, or less."]}, "run_times": {"this_property": ["r²SCAN+rVV10 finite-difference Γ-point phonons with their ground state (26 atoms, 81 k-points): 12 min on 16 vCPUs (AMD EPYC).", "r²SCAN DFPT permittivity and Born charges with their ground state (26 atoms, 81 k-points, 216-point k-mesh for the density and further k-points of its own for the field's response): 3.6 min on 16 vCPUs (AMD EPYC).", "r²SCAN+rVV10 single point with band energies, 3 runs (26 atoms, 40 k-points): from 14 s (bands at 1 k-point) to 58 s (bands at 99 k-points) on 16 vCPUs (AMD EPYC), summing to 1.9 min.", "r²SCAN+rVV10 single point with band energies (26 atoms, 40 k-points, bands at 169 k-points): 56 s on 16 vCPUs (Intel Xeon).", "Together these used 5.0 vCPU-hours."]}}